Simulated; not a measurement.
{"formula": "CaCrF4", "space_group": "I4/mcm", "property": "Bader charges", "method": {"name": "r²SCAN+U (U = 1 eV on Cr), with Bader's analysis of the density", "program": "our DFT code", "known_error": "In our tests on over 100 crystals, our DFT code's and VASP's mean charges of an element differed by 0.01 e in the median, and by about 0.3 e at most, in perchlorates, where our DFT code's match a calculation with all the electrons."}, "notes": ["A Bader charge is not an oxidation state: in a salt it's usually smaller, and in an alloy it also counts how the atoms share the space.", "Our own script averages the atoms' charges, and gives any maximum of the density on a bond between two like atoms of a non-metal or metalloid to those atoms.", "The remaining notes are on the crystal's structure and ground state.", "In our tests on five chlorides and bromides, the gap in r²SCAN with a U was up to 1.5 eV too narrow. We have tested no fluoride, whose gap may be several eV too narrow.", "r²SCAN+U can choose the wrong magnetic order, or give one to a crystal that really has none."], "caution": "The crystal's structure or ground state is in some doubt; see the notes after the results.", "structure": {"cell": {"a": 5.421, "c": 10.592}, "sites": [["Ca", "4a", 0, 0, 0.25], ["Cr", "4d", 0, 0.5, 0], ["F", "16l", 0.185, 0.685, 0.13]], "relaxed_in": "r²SCAN+U (U = 1 eV on Cr)", "starting_structure": "a calculated one from the Alexandria database"}, "values": {"mean_charges_e": {"Ca": 1.7, "Cr": 1.58, "F": -0.82}, "mean_basin_volumes_Å3": {"Ca": 11.2, "Cr": 11.5, "F": 13.8}}, "ground_state": {"method": "r²SCAN+U", "program": "our DFT code", "energy_above_hull_meV_per_atom": 0, "magnetic_order": "ferromagnetic", "kind_of_order_is_decided_in_this_method": false}, "notes_on_the_results": {"notes": ["The remaining notes are on the crystal's structure and ground state.", "The lowest calculated mixture of competing phases rests on the fitted energy of Cr, with which that metal's compounds are usually off by 0.1 eV for each of its atoms, and seldom by over 0.3. Alloys and other metal-rich compounds of Cr are left out in r²SCAN+U, and one of them might lower the mixture.", "The magnetic order is undecided, since the lowest states are too close to rank with confidence.", "The gap depends on the order: in r²SCAN+U and on the same k-points, another state, with opposed spins and no net moment, has a gap that is 0.17 eV wider."]}, "run_times": {"this_property": ["Our DFT code, r²SCAN+U single point with Bader charges (12 atoms, 256 k-points, spin-polarised): 33 s on 4 vCPUs (AMD EPYC)."]}}